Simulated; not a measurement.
{"formula": "MoCr2Si6", "space_group": "C222", "property": "phonon spectrum", "method": {"name": "harmonic phonons by finite displacements in r²SCAN", "program": "The DFT code for the forces and phonopy 4.13 for the interpolation, with our own scripts for the force constants and sums", "known_error": "In our tests of r²SCAN on insulators without moments, the highest optical frequency at Γ, without any longitudinal shift, was typically 1.3% from the measured one (91 crystals) and the entropy at 298 K 1.2% (62), with nine in ten within about 6 and 4%, but one soft polar mode was 30% too low."}, "notes": ["The force constants are from frozen waves at 6 distinct wavevectors, on a superlattice that is at least 8 Å across.", "The LO–TO splitting is from Born charges and ε∞ found by perturbation theory with r²SCAN.", "The optical frequencies at Γ are without the shift of the longitudinal modes.", "On a superlattice under 10 Å across the displacements may be off by 5% or more, since it has few of the long waves on which they rest.", "The sums over the modes are given whether or not the crystal survives to each temperature, and leave out anharmonicity and thermal expansion.", "An instability between the calculated wavevectors could be missed, as could a weak one to a uniform strain.", "The Debye temperature is that of a Debye spectrum with the same mean frequency, and can lie far from the usual one, which rests on the sound waves.", "The dispersion's lines are in the reciprocal axes of the conventional cell, and run from Γ up to the wave that doubles the primitive cell. A point with * is interpolated, which is least sure for the lowest branches, and can make a real mode imaginary. At ζ = 0 the longitudinal modes have their shift for that direction. On a superlattice under 10 Å across, a low mode with * can be off by half or more, as one was in our test of HfVGe.", "Wavevectors q are in the reciprocal axes of the conventional cell. After ≡ comes the shortest equivalent one.", "The remaining notes are on the crystal's structure and ground state.", "r²SCAN puts the magnetic metals Cr, Fe and Co too low in energy beside many of their compounds, so one that has been made can seem unstable, most of all where that element is among its competing phases.", "In an intermetallic compound, boride, carbide or silicide of a transition metal, the gap in r²SCAN can be too wide as well as too narrow."], "values": {"has_imaginary_modes": false, "highest_frequency_cm-1": 498, "optical_frequencies_at_gamma_cm-1": [197, 214, 239, 260, 261, 265, 274, 290, 302, 312, 314, 331, 336, 350, 352, 369, 376, 382, 408, 418, 426, 428, 453, 481], "highest_longitudinal_frequency_at_gamma_cm-1": 498, "frequencies_at_zone_boundary_cm-1": {"q = (0, 0, 1/2)": [121, 128, 132, 155, 189, 202, 225, 258, 262, 298, 308, 312, 317, 330, 331, 341, 345, 352, 353, 386, 409, 411, 414, 422, 441, 492, 494], "q = (1/2, 1/2, 1/2)": [162, 204, 209, 218, 226, 238, 246, 250, 263, 264, 284, 293, 311, 317, 317, 320, 343, 351, 359, 385, 386, 409, 413, 433, 443, 462, 462], "q = (1, 0, 0) ≡ (0, 1, 0)": [173, 189, 209, 222, 225, 233, 248, 272, 274, 276, 294, 295, 298, 307, 308, 324, 336, 343, 363, 374, 382, 398, 409, 414, 427, 486, 495], "q = (1/2, 1/2, 0)": [177, 185, 208, 208, 214, 234, 265, 272, 282, 286, 290, 291, 302, 304, 311, 319, 324, 335, 364, 366, 387, 403, 413, 431, 438, 473, 485], "q = (1, 0, 1/2) ≡ (0, 1, 1/2)": [189, 191, 192, 212, 229, 237, 243, 253, 273, 282, 288, 290, 299, 306, 325, 330, 338, 353, 357, 377, 382, 400, 427, 436, 450, 455, 458]}, "dispersion_cm-1": {"(ζ, 0, 0)": {"ζ = 0": [0, 0, 0, 197, 219, 239, 260, 263, 273, 278, 298, 302, 312, 316, 331, 336, 350, 369, 376, 382, 408, 416, 418, 428, 453, 462, 481], "ζ = 1/2*": [159, 172, 210, 211, 231, 240, 249, 266, 279, 281, 283, 296, 305, 307, 309, 320, 326, 349, 355, 371, 387, 411, 414, 416, 447, 470, 491], "ζ = 1": [173, 189, 209, 222, 225, 233, 248, 272, 274, 276, 294, 295, 298, 307, 308, 324, 336, 343, 363, 374, 382, 398, 409, 414, 427, 486, 495]}, "(0, ζ, 0)": {"ζ = 0": [0, 0, 0, 200, 214, 244, 261, 265, 273, 280, 290, 312, 312, 314, 332, 336, 350, 352, 369, 382, 408, 418, 426, 428, 453, 465, 481], "ζ = 1/2*": [111, 128, 169, 224, 225, 231, 258, 260, 268, 284, 290, 297, 303, 313, 318, 330, 334, 363, 366, 385, 396, 407, 413, 416, 443, 473, 486], "ζ = 1": [173, 189, 209, 222, 225, 233, 248, 272, 274, 276, 294, 295, 298, 307, 308, 324, 336, 343, 363, 374, 382, 398, 409, 414, 427, 486, 495]}, "(0, 0, ζ)": {"ζ = 0": [0, 0, 0, 197, 214, 239, 260, 261, 265, 289, 290, 302, 314, 331, 335, 336, 350, 352, 369, 376, 408, 411, 426, 428, 441, 481, 498], "ζ = 1/4*": [68, 70, 113, 176, 195, 206, 257, 263, 280, 288, 302, 306, 316, 324, 331, 341, 346, 352, 359, 380, 409, 418, 419, 425, 438, 486, 497], "ζ = 1/2": [121, 128, 132, 155, 189, 202, 225, 258, 262, 298, 308, 312, 317, 330, 331, 341, 345, 352, 353, 386, 409, 411, 414, 422, 441, 492, 494]}}, "density_of_states": {"bin_width_cm-1": 25, "percent_of_modes": [0, 0, 0, 0, 1, 1, 3, 4, 7, 7, 9, 11, 12, 8, 8, 6, 8, 7, 4, 4]}, "mean_frequency_cm-1": 316, "mean_frequency_by_element_cm-1": {"Mo": 251, "Cr": 289, "Si": 335}, "debye_temperature_of_the_mean_frequency_K": 606, "widest_gap_cm-1": 0, "zero_point_energy_meV_per_atom": 58.7, "vibrational_free_energy_meV_per_atom": {"50 K": 59, "100 K": 58, "200 K": 51, "298 K": 37, "600 K": -47, "1000 K": -214}, "vibrational_entropy_J_per_K_mol_atoms": {"50 K": 0.3, "100 K": 2.6, "200 K": 10.6, "298 K": 18.1, "600 K": 33.7, "1000 K": 46.1}, "isochoric_heat_capacity_J_per_K_mol_atoms": {"50 K": 1.0, "100 K": 6.7, "200 K": 16.4, "298 K": 20.4, "600 K": 23.7, "1000 K": 24.5}, "isochoric_specific_heat_at_298_K_J_per_g_K": 0.5, "mean_on_site_force_constant_N_per_m": {"Mo": 391, "Cr": 271, "Si": 200}, "rms_displacement_along_one_axis_at_298_K_Å": {"Mo": 0.044, "Cr": 0.05, "Si": 0.061}, "rms_displacement_along_one_axis_at_0_K_Å": {"Mo": 0.028, "Cr": 0.035, "Si": 0.045}, "rms_displacement_by_axis_at_298_K_Å": {"Mo": {"a": 0.041, "b": 0.044, "c": 0.046}, "Cr": {"a": 0.051, "b": 0.049, "c": 0.05}, "Si": {"a": 0.062, "b": 0.061, "c": 0.06}}}, "structure": {"cell": {"a": 4.468, "b": 7.693, "c": 6.399}, "sites": [["Mo", "2a", 0, 0, 0], ["Cr", "4k", 0.25, 0.25, 0.6649], ["Si", "4g", 0, 0.3335, 0], ["Si", "8l", 0.2442, 0.4154, 0.3392]], "relaxed_in": "r²SCAN", "starting_structure": "a calculated one from the Alexandria database"}, "ground_state": {"method": "r²SCAN", "program": "dft", "energy_above_hull_meV_per_atom": 48, "magnetic_order": "none"}, "notes_on_the_results": {"notes": ["The zone's boundary is listed only where a wave doubles the cell. The softest mode there has 50% of its kinetic energy on Si, 37% on Mo and 13% on Cr, and moves the atoms mostly along a.", "The spectrum has no gap wider than 6 cm⁻¹."]}, "run_times": {"this_property": ["r²SCAN single point (9 atoms, 480 k-points): 21 s on 4 vCPUs (AMD EPYC).", "r²SCAN single point, 71 runs: from 10 s (9 atoms, 480 k-points) to 28 s (18 atoms, 240 k-points) on 16 vCPUs (AMD EPYC), summing to 25 min.", "r²SCAN DFPT permittivity and Born charges with their ground state (9 atoms, 360 k-points, further k-points of its own for the field's response): 35 s on 16 vCPUs (AMD EPYC).", "phonopy, phonon spectrum and thermal properties from given force constants (9 atoms): 2 s on 4 vCPUs (AMD EPYC).", "phonopy, phonon density of states from given force constants (9 atoms): 2 s on 4 vCPUs (AMD EPYC).", "phonopy, phonon dispersion from given force constants (9 atoms): 2 s on 4 vCPUs (AMD EPYC).", "Together these used 6.9 vCPU-hours."]}}